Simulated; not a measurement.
{"title": "BH₃(g) → BH₂* + H*, at two neighbouring top atoms (bare C and bare C) on otherwise H-covered diamond(111)", "sort": "dissociative adsorption", "process": "epitaxy on diamond from the vapour, or its doping, pretreatment or contamination", "equation": "BH₃(g) → BH₂* + H*", "surface": "H-covered diamond(111): unreconstructed. Each dangling bond bears H, except at the reacting site. The site is two neighbouring top atoms (C and C), which are bare. What it costs to uncover a site isn't counted. In the equation, * marks a group on the surface.", "molecules": ["borane"], "series": [{"series": "dissociative adsorption, as the crystal changes (reaction: BH₃(g) → BH₂* + H*; face: (111); cover of the other sites: H; site: two neighbouring top atoms)", "what_changes": "the crystal", "here": "diamond, at two neighbouring top atoms (bare C and bare C)"}, {"series": "dissociative adsorption, as the reaction changes (crystal: diamond; face: (111); cover of the other sites: H; at two neighbouring top atoms (bare C and bare C))", "what_changes": "the reaction", "here": "BH₃(g) → BH₂* + H*"}, {"series": "dissociative adsorption, as the face changes (reaction: BH₃(g) → BH₂* + H*; crystal: diamond; cover of the other sites: H)", "what_changes": "the face", "here": "(111), at two neighbouring top atoms (bare C and bare C)"}], "method": {"slab": "The slab has 6 atomic layers, and was built at the bulk's r²SCAN+rVV10 lattice constants. Its lowest two layers are held, as is the underside's ending of H. The top's reconstruction and cover were chosen, and weren't tested against others. For this record DFT relaxed all but the 48 held atoms of the slab's 126 (C₉₆H₃₀), in a periodic cell of 10.06 by 10.06 Å at 120° (0.88 nm²) that is 22.5 Å high.", "dft": "Plane-wave PAW DFT in our DFT code, with a cutoff of 510 eV (around which the plane waves fade out), a 2×2 mesh of k-points shifted from Γ by 0.5 and 0.5 of a step, Gaussian smearing of 0.02 eV and a dipole correction. Each gas is one molecule in a box, at the same cutoff. Structures were converged on r²SCAN+rVV10's own forces, to 0.03 eV/Å unless a doubt says otherwise, by our optimiser, in which a learned potential only chooses the next point. Each energy is then a single point with a search for lower electronic states, magnetic ones included. The values in HSE06-D3(BJ), rev-vdW-DF2, RPBE and ωB97M-V are such single points on r²SCAN+rVV10's structures, and not those methods' own minima or saddles. RPBE has no dispersion term, so can put a state that dispersion binds, as it does a large adsorbed molecule, far too high.", "search": "Paths were searched with the potential PET-MAD (PET-MAD-S 1.6, learned from r²SCAN without spin), with D3(BJ) added. From 2 choices of reacting atoms it relaxed 124 poses with the bonds half made, tried to climb from 10 of them to saddles, and drove the bonds from 10 other starts, and found 14 paths, repeats included. One of the lowest paths was then tried in DFT. A lower path, or another reaction altogether, may exist. Any barrier between the gas and the path's start wasn't searched for in DFT.", "zero_point_terms": "They are harmonic, from the vibrations of 11 atoms at and around the reacting bonds, with all the others held. Each is for r²SCAN+rVV10's own states, and needn't suit a method whose value is between others.", "warnings": "The optimiser's points go through the program's interface for dynamics, which can warn of a trajectory's energy whenever the search jumps to an unrelated structure. A real change of electronic state at a given structure shows against its single point, and is then listed as a doubt."}, "known_errors": ["This sort of step missed our check against measurements. Against 3 measured activation energies of hydrides' and HCl's sticking on Si(001) and Ge(001), with zero-point terms added and the lowest of our mechanisms for each, r²SCAN+rVV10 was off by 0.33 eV on average (98% of their mean size), and too low in each. On the same structures the error was 0.26 eV (77%) in HSE06-D3(BJ), 0.21 eV (62%) in rev-vdW-DF2, 0.19 eV (57%) in RPBE. An apparent activation energy of sticking is only a rough measure of the saddle's energy from the gas.", "In 94 random steps of this kind, a second search with two to four times the tries found a path more than 0.1 eV lower, or one with no barrier, in 6, where barriers averaged 1.0 eV. Six slower ones hadn't ended, and neither search can find a mechanism that wasn't among its routes.", "On our structures, mostly of non-metals, VASP's single points repeated 133 of r²SCAN+rVV10's barriers to 0.008 eV on average (1% of their mean size), and 159 reaction energies to 0.012 eV (1%). A finer k-mesh moved such values by under 0.01 eV on average (under 1%), and by 0.17 eV at most.", "Energies are electronic ones, extrapolated to no smearing, with no zero-point, thermal or entropy terms and no spin–orbit coupling. They hold for this slab and coverage, and the slab's size wasn't varied for this case."], "doubts": ["Some of these results are doubtful; see the notes after them."], "reacting_bonds": {"site_and_mechanism": "BH₂ goes to a surface C atom and H to the other", "bonds_to_form": ["B127–C1", "H128–C6"], "bonds_to_break": ["B127–H128"]}, "outcome": "No barrier was found along this path. DFT followed it downhill to the reacted state. It starts 0.34 eV below the reactants apart, with the gas's nearest atom 2.7 Å from one of the surface's.", "values": [{"quantity": "barrier from the path's start to its end", "definition": "No saddle was found, in r²SCAN+rVV10. The other methods didn't test that.", "eV": {"r²SCAN+rVV10": 0.0}}, {"quantity": "reaction energy", "definition": "The energy of the path's end less that of the reactants apart. It's negative where the step releases energy. The product is the minimum in which this path ends, and may not be the lowest.", "eV": {"r²SCAN+rVV10": -3.77, "HSE06-D3(BJ)": -4.01, "rev-vdW-DF2": -3.95, "RPBE": -3.17, "ωB97M-V": -4.29}, "agreement": "The slab's 4 methods with dispersion agree on the sign, and span 0.52 eV, or 14% of r²SCAN+rVV10's value. RPBE, without dispersion, has the same sign as r²SCAN+rVV10.", "zero_point_term_to_add_eV": {"r²SCAN+rVV10": 0.24}}], "states": {"about": "All of these are r²SCAN+rVV10's, unless a key names another method. An atom's number is its place in the cell, and a bonded neighbour is any atom within about 1.3 times the sum of the covalent radii, which at a saddle can be a mere contact. Energies count from the surface before the step, with any arriving gas far away. Stiff vibrations are the harmonic ones above 1300 cm⁻¹, of the atoms around the reacting bonds alone. Atoms' moments are Hirshfeld's. A slab's gap and edges are those of the whole thin slab at its k-points, surface states and underside included, so they aren't the material's own. Those points omit Γ, so they can overstate even the slab's gap, and serve only to compare states. Where a molecule has no bound empty level, its LUMO is a state of its box. The dipole is the whole cell's, and is positive where its positive end is on top.", "in_order": [{"state": "the surface before the step", "is": "a minimum", "bonded_neighbours_Å": {"C1": "C17 1.50, C29 1.50, C18 1.50", "C6": "C22 1.50, C23 1.50, C18 1.50"}, "bader_charges_e": {"C1": -0.09, "C6": -0.09}, "moments_muB": {"cell": 2.0, "C1": 0.6, "C6": 0.6}, "gap_eV": {"r²SCAN+rVV10": 2.11, "HSE06-D3(BJ)": 2.77}, "band_edges_from_the_vacuum_eV": {"r²SCAN+rVV10": {"highest_filled": -3.97, "lowest_empty": -1.86}, "HSE06-D3(BJ)": {"highest_filled": -4.32, "lowest_empty": -1.55}}, "dipole_e_Å": -0.19}, {"state": "the arriving gas", "is": "a molecule of BH₃", "lengths_Å": {"B127–H128": 1.19}, "stiff_vibrations_per_cm": [2560, 2691, 2692], "bonded_neighbours_Å": {"B127": "H129 1.19, H130 1.19, H128 1.19", "H128": "B127 1.19"}, "bader_charges_e": {"B127": 1.93, "H128": -0.64}, "homo_lumo_gap_eV": {"r²SCAN+rVV10": 6.27, "HSE06-D3(BJ)": 7.17}}, {"state": "the path's start", "is": "no minimum, but the point from which DFT's free relaxation began, as the potential's search placed it", "energy_eV": -0.34, "lengths_Å": {"B127–C1": 3.36, "H128–C6": 3.21, "B127–H128": 1.19}}, {"state": "the path's end", "is": "a minimum", "energy_eV": -3.77, "lengths_Å": {"B127–C1": 1.58, "H128–C6": 1.11, "B127–H128": 2.58}, "stiff_vibrations_per_cm": [1302, 1321, 2588, 2638, 2870], "bonded_neighbours_Å": {"C1": "C17 1.55, C18 1.56, C29 1.56, B127 1.58", "C6": "H128 1.11, C23 1.53, C18 1.53, C22 1.53", "B127": "H130 1.19, H129 1.19, C1 1.58", "H128": "C6 1.11"}, "bader_charges_e": {"C1": -0.67, "C6": 0.02, "B127": 1.95, "H128": -0.05, "sum over the atoms from the gas": 0.58}, "gap_eV": {"r²SCAN+rVV10": 1.99, "HSE06-D3(BJ)": 2.81}, "dipole_e_Å": -0.15}]}, "structures": {"about": "Positions in Å of the reacting groups and the atoms that hold them, with the vacuum along +z. The slab is periodic in its plane, so two bonded atoms may be printed a cell apart. The minima and saddles are r²SCAN+rVV10's.", "the path's start": "C1 1.26 0.73 11.59; C6 2.51 2.91 11.59; C17 0.00 1.45 11.21; C18 2.51 1.46 11.23; C22 1.26 3.63 11.21; C23 3.77 3.63 11.21; C29 1.26 -0.72 11.21; B127 1.43 1.47 14.87; H128 1.92 2.55 14.73; H129 0.25 1.36 14.96; H130 2.13 0.52 15.03", "the path's end": "C1 1.25 0.73 11.75; C6 2.52 2.91 11.68; C17 0.00 1.45 11.20; C18 2.52 1.45 11.21; C22 1.26 3.63 11.19; C23 3.77 3.63 11.19; C29 1.26 -0.73 11.21; B127 1.25 0.74 13.33; H128 2.52 2.92 12.79; H129 0.36 1.20 13.97; H130 2.15 0.27 13.97"}, "notes_on_the_results": {"doubts": ["The total spin changes between the path's start and the path's end. The crossing between the spin states wasn't calculated, and may lie higher or slow the step.", "The single point of the surface before the step has a force of 0.12 eV/Å, where the run that made its structure had 0.01.", "The program warned of the electronic state or energy of the surface before the step (changed order)."]}, "run_times": ["relaxations with the learned potential PET-MAD and D3(BJ) (126 atoms): 56 s on 8 vCPUs (AMD EPYC).", "r²SCAN+rVV10 relaxation in our DFT code, with the learned potential PET-MAD choosing the steps, 6 runs (126 to 130 atoms): 59 to 309 s each on 16 vCPUs (AMD EPYC, Intel Xeon, Intel Xeon 6975P-C, Intel Xeon Platinum 8259CL).", "r²SCAN+rVV10 single point in our DFT code, with a search for lower electronic states, 8 runs (126 to 130 atoms): 102 to 321 s each on 16 vCPUs (AMD EPYC, AMD EPYC 9755, Intel Xeon).", "search for the step's paths with the learned potential PET-MAD and D3(BJ) (130 atoms): 1,994 s on 16 vCPUs (AMD EPYC).", "r²SCAN+rVV10 relaxation of a molecule in our DFT code, with the learned potential PET-MAD choosing the steps (4 atoms): 18 s on 8 vCPUs (AMD EPYC).", "r²SCAN+rVV10 single point of a molecule in our DFT code, with a search for lower electronic states (4 atoms): 20 s on 8 vCPUs (AMD EPYC).", "r²SCAN+rVV10 search for saddles and their ends in our DFT code, with the learned potential PET-MAD choosing the steps (130 atoms): 766 s on 16 vCPUs (Intel Xeon).", "rev-vdW-DF2 single point of a molecule in our DFT code, with a search for lower electronic states (4 atoms): 9 s on 8 vCPUs (AMD EPYC).", "RPBE single point of a molecule in our DFT code, with a search for lower electronic states (4 atoms): 6 s on 8 vCPUs (AMD EPYC).", "HSE06-D3(BJ) single point of a molecule in our DFT code, with a search for lower electronic states (4 atoms): 12 s on 8 vCPUs (AMD EPYC).", "ωB97M-V single point of a molecule in our DFT code, with a search for lower electronic states (4 atoms): 25 s on 8 vCPUs (AMD EPYC).", "rev-vdW-DF2 single point in our DFT code, with a search for lower electronic states, 2 runs (126 to 130 atoms): 70 to 77 s each on 16 vCPUs (AMD EPYC).", "RPBE single point in our DFT code, with a search for lower electronic states, 2 runs (126 to 130 atoms): 71 to 80 s each on 16 vCPUs (AMD EPYC, Intel Xeon).", "HSE06-D3(BJ) single point in our DFT code, with a search for lower electronic states (126 atoms): 399 s on 16 vCPUs (Intel Xeon).", "ωB97M-V single point in our DFT code, with a search for lower electronic states (126 atoms): 2,846 s on 16 vCPUs (Intel Xeon).", "HSE06-D3(BJ) single point in our DFT code, with a search for lower electronic states (130 atoms): 15 s on one H100.", "ωB97M-V single point in our DFT code, with a search for lower electronic states (130 atoms): 26 s on one H100.", "r²SCAN+rVV10 force constants by finite differences in our DFT code, 2 runs (126 to 130 atoms): 450 to 1,246 s each on 16 vCPUs (Intel Xeon, Intel Xeon 6975P-C).", "r²SCAN+rVV10 force constants by finite differences in our DFT code (4 atoms): 39 s on 8 vCPUs (AMD EPYC)."]}